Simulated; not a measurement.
{"formula": "BaGe2", "space_group": "Pnma", "property": "orbital make-up of the electronic states", "method": {"name": "r²SCAN, with Löwdin's projections of the states", "program": "our DFT code", "known_error": "In our tests on 61 crystals, our DFT code and VASP agreed within 0.05 eV on a centre and 1 point on a share nine times in ten, but another choice of orbitals often changes a share by 10 to 60% of itself, and typically moves a centre by 0.1 eV, or by 0.3 for an early metal's d and 0.7 for a metal's p."}, "notes": ["Our DFT code projects the states on free atoms' orbitals, made orthogonal by Löwdin's method, and our own script averages over energy, so counts and shares are approximate.", "A shell's centre is the mean energy of the middle 80% of its filled states, over all its element's atoms, and its marks are the means around their 10% and 90% points. Its count includes its share of the bonds, so a formally empty shell has one too.", "Energies are from the valence-band top, and states are counted down to −17 eV. A shell may have gaps between its marks, so its centre is a mean and needn't be a level. Weight in a distant band can pull a mark far out, and the centre too.", "The shares of the highest filled and the lowest empty state are means over any states that are degenerate with them. Those within 0.3 eV can differ, since a flatter band nearby can outweigh that state.", "The rest of the states lies in shells that aren't named, such as most elements' outer s, or in no orbital, as between the atoms. Most metals' empty p shells aren't projected on, so their neighbours' counts and shares take in part of that weight.", "The empty d shell of Ba is projected on for the shares, and not for the counts.", "The d shell of Ba is wide enough to take in part of the neighbours' states, so its weight in the filled states can be too high.", "These states are calculated without spin–orbit coupling, which would split Ba 5p."], "values": {"filled_shells": {"Ba 5p": {"electrons_per_atom": 6.0, "centre_eV": -13.59, "lower_mark_eV": -13.8, "upper_mark_eV": -13.3}, "Ge 4s": {"electrons_per_atom": 1.6, "centre_eV": -7.33, "lower_mark_eV": -11.4, "upper_mark_eV": -3.5}, "Ge 4p": {"electrons_per_atom": 3.1, "centre_eV": -2.11, "lower_mark_eV": -8.1, "upper_mark_eV": -0.6}}, "shares_within_0.3_eV_of_the_valence_band_top_percent": {"Ge 4p": 81, "Ba 5d": 13, "Ge 4s": 3, "the rest": 3}, "shares_within_0.3_eV_of_the_conduction_band_bottom_percent": {"Ba 5d": 52, "Ge 4p": 42, "Ge 4s": 2, "the rest": 4}, "shares_of_the_highest_filled_state_percent": {"Ge 4p": 86, "Ba 5d": 9, "Ge 4s": 2, "the rest": 3}, "shares_of_the_lowest_empty_state_percent": {"Ba 5d": 54, "Ge 4p": 39, "Ge 4s": 3, "the rest": 4}}, "structure": {"cell": {"a": 9.181, "b": 6.844, "c": 11.704}, "sites": [["Ba", "4c", 0.0137, 0.25, 0.1918], ["Ba", "4c", 0.3457, 0.25, 0.9057], ["Ge", "4c", 0.1955, 0.25, 0.4608], ["Ge", "4c", 0.422, 0.25, 0.5908], ["Ge", "8d", 0.1933, 0.0647, 0.6482]], "relaxed_in": "r²SCAN", "starting_structure": "a calculated one from the Materials Project"}, "ground_state": {"method": "r²SCAN", "program": "our DFT code", "energy_above_hull_meV_per_atom": 0, "magnetic_order": "none"}, "notes_on_the_results": {"notes": ["The highest energy at which Ba 5p holds most of the states is −13.45 eV, and the next band begins 1.75 eV above that.", "The remaining notes are on the crystal's structure and ground state.", "At its size, the gap in r²SCAN is typically 20 to 40% too narrow, by our tests, and can be under half the real one."]}, "run_times": {"this_property": ["Our DFT code, r²SCAN single point with density of states, 2 runs (24 atoms, 60 k-points, 240-point k-mesh for the density of states): 89 s each on 16 vCPUs (AMD EPYC).", "Of these, the runs added for the analysis of the shells (methods run: r²SCAN) used 24 vCPU-minutes.", "Of these, the runs added for the analysis of the band edges (methods run: r²SCAN) used 24 vCPU-minutes.", "A calculation may also rest on runs that weren't added for it."]}}